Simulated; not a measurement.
{"material": "amorphous Si₇₀P₁₆Ca₁₄ oxide", "nominal_atomic_percent": {"Ca": 4.76, "O": 65.99, "P": 5.44, "Si": 23.81}, "how_its_cells_were_made": "The learned potential PET-MAD-S 1.6 cooled 6 melts of about 100 atoms (starting temperature 4200 to 4500 K) at 92 to 98 K/ps, with its pressure corrected to DFT's, to 45% of their starting temperature, and then to 300 K in a few ps. VASP, in r²SCAN+rVV10 without spin, then relaxed each glass's atoms and volume at 0 K. Springs kept the hot anions from pairing. So fast a quench leaves more disorder than a real glass has, and the composition may really crystallise or unmix.", "cell": "Number 3 of 6. One cell's values scatter about the glass's.", "atoms_in_the_cell": {"Ca": 5, "O": 63, "P": 4, "Si": 24}, "structure": {"method": "A learned potential's quench, last relaxed in r²SCAN+rVV10 by our DFT code.", "cubic_cell_side_angstrom": 10.911, "positions_angstrom": {"Ca": [[10.31, 10.62, 1.34], [8.97, 8.82, 3.82], [6.09, 1.7, 6.34], [3.94, 7.21, 6.08], [4.86, 10.11, 4.27]], "O": [[6.51, 0.8, 4.32], [7.26, 3.48, 6.7], [2.83, 8.85, 1.94], [9.61, 2.39, 0.9], [1.71, 2.49, 4.55], [2.66, 3.18, 8.75], [7.39, 2.1, 2.28], [10.66, 4.37, 4.58], [2.32, 8.84, 5.89], [6.02, 10.69, 2.01], [6.82, 9.12, 5.17], [7.61, 8.14, 8.9], [2.32, 10.75, 4.31], [2.99, 1.56, 2.44], [1.3, 2.69, 0.64], [8.09, 5.25, 4.91], [6.33, 6.0, 2.19], [4.21, 7.95, 3.98], [4.47, 9.85, 0.17], [2.03, 0.02, 0.49], [0.79, 3.39, 6.84], [9.96, 1.0, 7.64], [7.4, 3.77, 0.34], [0.05, 2.76, 9.31], [0.22, 5.98, 1.71], [2.75, 9.93, 8.35], [9.87, 6.64, 3.76], [6.26, 5.9, 10.48], [5.26, 3.51, 9.47], [7.43, 10.44, 7.62], [3.68, 1.95, 10.85], [8.56, 6.56, 0.8], [1.03, 5.26, 8.68], [10.2, 4.62, 10.79], [4.67, 4.36, 3.57], [3.49, 7.46, 8.3], [10.21, 0.33, 10.01], [10.73, 7.08, 10.3], [4.42, 1.18, 8.5], [4.43, 3.02, 5.67], [8.34, 2.01, 9.27], [9.72, 6.48, 8.04], [10.18, 1.96, 5.27], [3.13, 5.22, 5.39], [1.05, 7.97, 8.28], [3.68, 6.31, 1.99], [8.88, 4.3, 2.58], [10.5, 8.48, 2.05], [0.24, 9.2, 4.47], [8.49, 10.63, 2.65], [0.75, 10.82, 6.22], [4.52, 10.74, 6.35], [4.87, 4.2, 1.01], [6.49, 8.25, 0.95], [8.97, 10.62, 5.57], [8.77, 8.35, 6.62], [1.67, 7.14, 3.47], [5.26, 9.5, 8.54], [0.46, 0.94, 2.75], [6.95, 10.28, 10.35], [7.28, 6.16, 7.23], [5.55, 5.32, 5.67], [2.33, 8.52, 10.31]], "P": [[9.6, 1.31, 9.08], [1.4, 9.77, 5.2], [4.35, 4.4, 5.12], [2.47, 8.43, 8.76]], "Si": [[4.0, 2.48, 9.37], [10.09, 6.11, 0.51], [4.87, 5.25, 2.24], [0.2, 6.65, 8.81], [4.22, 10.57, 7.87], [6.94, 6.7, 0.84], [0.42, 3.11, 5.28], [2.46, 1.57, 0.91], [1.78, 1.23, 3.52], [10.19, 0.6, 6.1], [7.19, 0.62, 2.9], [6.83, 9.58, 8.89], [3.13, 7.54, 2.9], [8.33, 7.25, 7.72], [1.18, 3.68, 8.35], [10.77, 3.13, 0.06], [7.11, 4.93, 6.17], [9.35, 5.09, 3.94], [5.97, 4.3, 10.72], [7.84, 9.65, 6.23], [2.93, 9.56, 0.52], [6.01, 9.78, 0.68], [8.3, 3.17, 1.55], [0.21, 7.21, 2.79]]}}, "density": {"method": "The volume that VASP's r²SCAN+rVV10 gave after the learned potential's quench.", "known_error": "It was 4% from the measured density (root mean square) in 45 oxide glasses and dense films.", "g_per_cm3": 2.56}, "thermal_conductivity": {"method": "Calculated by the harmonic theory of Allen and Feldman, in r²SCAN+rVV10 without spin, by our plane-wave PAW DFT code. That relaxed the cell's atoms again at its volume, to 0.003 eV/Å, and found its force constants by perturbation theory, at 500 eV and Γ. They were interpolated to 4×4×4 wavevectors, with the long-ranged forces of the Born charges. A mode's diffusivity sums its couplings to the others by the heat flux, and we gave that sum's delta function a Gaussian's standard deviation of 1.5 meV, which is four spacings of the lower half of the modes. The modes have Bose–Einstein statistics, and the structure is frozen at every temperature. Anharmonicity, the long free paths of sound waves, any electrons' heat and a film's interfaces are left out.", "known_error": "It usually reads low, and it failed its check on films. For about 55 bulk oxide glasses at room temperature, it gave a median 0.8 of the measured value, and 0.65 to 1.1 for eight in ten. About a quarter of those were measured as diffusivities, which we multiplied by our own heat capacities. For 19 oxide and nitride films the median was 0.8 too, but that range was 0.5 to 1.6, and it predicted the changes between one laboratory's films no better than assuming none. In–Zn and In–Ga–Zn oxides read 0.45 to 0.75, and no oxide of Hf or Zr could be checked. Other temperatures are nearly unchecked, and the cold values can be much lower still, as Si₃N₄'s was at 100 K.", "at_300_k_w_per_m_k": 0.9, "along_x_y_and_z_at_300_k_w_per_m_k": [0.845, 0.953, 0.902], "by_temperature_w_per_m_k": {"100 K": 0.451, "150 K": 0.627, "200 K": 0.748, "250 K": 0.835, "300 K": 0.9, "400 K": 0.989, "500 K": 1.05, "600 K": 1.08}}, "dielectric_response": {"method": "Perturbation theory in r²SCAN+rVV10 by our DFT code, on a shifted 2×2×2 mesh, with the ions' part from the harmonic modes at Γ. One soft mode can dominate that part in a cell.", "known_error": "These weren't themselves checked against measurements. In 356 oxide cells both constants were a median 2% above those of a method in VASP, whose static constant erred by about 25% against measured oxides. That one was 1.6 to 1.8 times too high for five of nine films with much La or Zr, and only 0.4 to 0.6 of the four highest measured constants, those of Nb₂O₅, SrTa₂O₆, LaLuO₃ and a bismuth borate.", "electronic_dielectric_constant": 2.4, "static_dielectric_constant": 5.52, "mean_born_charges_e": {"Ca": 2.37, "O": -1.65, "P": 3.4, "Si": 3.28}}, "run_times": ["r²SCAN+rVV10 relaxation, perturbation theory with a field and Allen–Feldman sums in our DFT code (96 atoms): 350 s on 16 vCPUs (AMD EPYC)."]}